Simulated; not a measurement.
{"formula": "C6H4BO2Cl", "space_group": "C2/c", "property": "relaxed structure and formation energy", "method": {"name": "r²SCAN+rVV10", "program": "dft", "known_error": "On molecular and organic crystals with hydrogen in our tests, none with a Hubbard U, it put 14 formation energies 0.1 eV per atom below their measured enthalpies, and made volumes 5% too small, on average. Its competing phases and elements may have used any of our builds. Put on one zero, their energies agreed within 0.13 meV per atom in nine of ten, but about one magnetic run in fifty ended in another state."}, "notes": ["A learned potential took the relaxation's first steps, and DFT finished it. No distortion of lower symmetry was looked for, except any that an order of spins or orbitals brings, so the crystal may be unstable against one.", "The hull is built from a list of measured and predicted phases of these elements, in the same method. Most of those were relaxed by a learned potential and then loosely by DFT, which in a few left the potential's cell as it was.", "The formation energy leaves out zero-point energy, which matters with so much hydrogen.", "The cohesive energy is relative to free atoms, and not to free molecules.", "An organic compound can lie far above the hull and still keep, since its bonds change only over high barriers.", "A label such as C1 counts that element's sites, in the structure's order.", "The formation energy is relative to graphite, H₂ molecules, α-rhombohedral B, O₂ molecules and Cl₂ molecules.", "Our list of phases has no other structure of this formula, so none was compared.", "In a crystal of molecules, the gap in r²SCAN+rVV10 was typically 35 to 45% narrower than by G₀W₀ in our tests."], "values": {"formation_energy_eV_per_atom": -0.49, "energy_above_hull_meV_per_atom": 235, "cohesive_energy_eV_per_atom": 5.41, "band_gap_eV": 3.76, "gap_is_direct": false, "least_direct_gap_eV": 3.79, "density_g_per_cm3": 1.67, "volume_Å3_per_atom": 10.94, "magnetic_order": "none", "dimensions_of_bonding": 0, "is_polar": false, "nearest_neighbours_Å": {"C–H": 1.08, "B–O": 1.38, "C–C": 1.38, "B–Cl": 1.74}, "neighbours": {"C1": "2 C at 1.38 and 1.39 Å and 1 O at 1.38 Å", "C2 and C3": "1 H at 1.08 Å and 2 C at 1.38 to 1.40 Å (C–C–C 116 to 122°)", "H1 and H2": "1 C at 1.08 Å", "B": "2 O at 1.38 Å (113° apart) and 1 Cl at 1.74 Å", "O": "1 B at 1.38 Å and 1 C at 1.38 Å (B–O–C 104°)", "Cl": "1 B at 1.74 Å"}, "lowest_mixture_of_other_formulas": [{"formula": "C", "share_of_atoms": 0.393}, {"formula": "B2O3", "space_group": "Cmc2_1", "share_of_atoms": 0.179, "formation_energy_eV_per_atom": -2.582, "structure_is_from": "the Materials Project"}, {"formula": "CH4", "space_group": "I-43m", "share_of_atoms": 0.179, "formation_energy_eV_per_atom": -0.258, "structure_is_from": "the Materials Project"}, {"formula": "(H3O)Cl", "space_group": "R3m", "share_of_atoms": 0.179, "formation_energy_eV_per_atom": -0.969, "structure_is_from": "the Materials Project"}, {"formula": "HCl", "space_group": "Cmc2_1", "share_of_atoms": 0.071, "formation_energy_eV_per_atom": -0.632, "structure_is_from": "the Materials Project"}], "energy_above_that_mixture_meV_per_atom": 235}, "measured": ["Measured at 120 K: a = 10.558 Å, b = 9.818 Å, c = 7.137 Å and β = 118.75° (Coapes et al., Journal of the Chemical Society Dalton Transactions, 2001; COD 7010507). The relaxed volume is 5.6% smaller. In the measured cell, the relaxed fractional coordinates put every atom but H within 0.06 Å of its measured place, and every H within 0.18 Å. A measured place of H is often rough, above all where it was found with X-rays, which hardly see H and put it too near the atom that it is bonded to.", "Measured: volume 11.58 Å³/atom (120 K, diffraction)."], "structure": {"cell": {"a": 10.422, "b": 9.688, "c": 6.993, "beta": 119.85}, "sites": [["C", "8f", 0.0714, 0.0145, 0.2661], ["C", "8f", 0.0712, 0.2287, 0.7645], ["C", "8f", 0.1462, 0.1057, 0.7811], ["H", "8f", 0.1267, 0.3253, 0.7758], ["H", "8f", 0.2568, 0.105, 0.804], ["B", "4e", 0, 0.2273, 0.25], ["O", "8f", 0.1185, 0.149, 0.2778], ["Cl", "4e", 0, 0.407, 0.25]], "relaxed_in": "r²SCAN+rVV10", "before_relaxation": {"source": "a measured one from the Crystallography Open Database", "space_group": "C2/c", "cell": {"a": 10.558, "b": 9.818, "c": 7.137, "beta": 118.75}, "sites": [["C", "8f", 0.0705, 0.0174, 0.2657], ["C", "8f", 0.0704, 0.2233, 0.7643], ["C", "8f", 0.1445, 0.1018, 0.7809], ["H", "8f", 0.118, 0.31, 0.773], ["H", "8f", 0.241, 0.1006, 0.8], ["B", "4e", 0, 0.2281, 0.25], ["O", "8f", 0.1172, 0.1515, 0.2767], ["Cl", "4e", 0, 0.4058, 0.25]]}}, "notes_on_the_results": {"notes": ["Its volume ends 6% smaller than in the measured structure from which it began. The calculation leaves out thermal and zero-point expansion.", "The strongest bonds, judged by their lengths, form separate C₆H₄BO₂Cl groups, and the shortest contact between those is H–H at 2.65 Å. Between atoms other than H it is C–C at 3.26 Å.", "The relaxed crystal is itself among the listed phases, and the Materials Project or the COD lists a sample in its space group.", "No moments survive from a start with parallel spins.", "The band gap is indirect, from Γ to a point near k = (0.47, 0, −0.33). The least direct gap lies at Γ. Here k is in the reciprocal axes of the conventional cell."]}, "run_times": {"relaxation_and_ground_state": ["r²SCAN+rVV10 single point (28 atoms, 32 k-points, spin-polarised): 8 s on 16 vCPUs (AMD EPYC).", "r²SCAN+rVV10 relaxation, 3 runs (28 atoms): from 5 s (36 k-points, 2 steps) to 15 s (32 k-points, 13 steps) on 16 vCPUs (AMD EPYC), summing to 28 s.", "r²SCAN+rVV10 single point with band energies, 3 runs (28 atoms, 36 k-points): from 6 s (bands at 15 k-points) to 10 s (bands at 16 k-points) on 16 vCPUs, summing to 24 s.", "Together these used 16 vCPU-minutes."]}}